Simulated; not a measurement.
{"formula": "NaCl", "space_group": "Fm-3m", "property": "sound speeds, the Debye temperature, and rough estimates of the thermal conductivity", "method": {"name": "Christoffel's equation for sound, starting from the crystal as relaxed in PBE+D3", "program": "dft", "run_in": "PBE+D3", "by_quantity": ["Debye temperature, longitudinal speed of sound, transverse speed of sound: PBE+D3, from the elastic constants"], "in_general": "The elastic constants, from strained cells in the ground state's own method, give the speeds and the Debye temperature. Cahill's model gives the conductivity of a glass, and Slack's formula a rough one for the crystal, with no scattering calculated and the anharmonicity guessed from Poisson's ratio. In our test on 51 measured crystals, with r²SCAN's elastic constants, Slack's was typically off by a factor of 2.6, either way. The ground state's own program gives the stresses. Our own scripts fit the elastic constants to them, and apply the published formulas."}, "structure": {"cell": {"a": 5.578}, "sites": [["Na", "4a", 0, 0, 0], ["Cl", "4b", 0.5, 0.5, 0.5]], "relaxed_in": "PBE+D3", "starting_structure": "a measured one from the Crystallography Open Database"}, "values": {"longitudinal_sound_speed_of_a_polycrystal_in_km/s": 4.73, "shear_sound_speed_of_a_polycrystal_in_km/s": 2.73, "Debye_mean_of_the_sound_speeds_in_km/s": 3.0, "highest_sound_speed_in_any_direction_in_km/s": 5.25, "lowest_sound_speed_in_any_direction_in_km/s": 2.37, "acoustic_impedance_of_a_polycrystal_in_MRayl": 10.6, "Debye_temperature_from_the_elastic_constants_in_K": 320, "least_lattice_thermal_conductivity_at_300_K_by_Cahill's_model_in_W/(m_K)": 0.68, "lattice_thermal_conductivity_at_300_K_by_Slack's_formula_in_W/(m_K)": 8.0}, "notes_on_the_results": {"notes": ["Sound, from the elastic constants by the DFT code's PBE+D3: in a polycrystal 4.73 km/s lengthwise and 2.73 in shear, from a bulk modulus of 27.8 GPa, a shear modulus of 16.7 GPa and a density of 2.24 g/cm³. Its acoustic impedance is 10.6 MRayl.", "The three waves' speeds in km/s are 5.25, 2.37 and 2.37 along a. Over all directions they range from 2.37 to 5.25.", "Debye temperature: 320 K, from a mean speed of 3.00 km/s, which is over the single crystal's directions and weights the slowest waves most.", "Cahill's model gives 0.68 W/(m K) at 300 K for the conductivity that its lattice would have as a glass, which is roughly the least that it could have.", "Slack's formula gives 8 W/(m K) at 300 K, for 2 atoms in the primitive cell and a Grüneisen parameter of 1.50, which is only guessed from Poisson's ratio, 0.25. No scattering of phonons was calculated."]}, "run_times": {"this_calculation": ["PBE+D3 relaxation in a fixed cell for the elastic constants, 2 runs (2 atoms, 432 k-points, 1 step): 1 s each on 4 vCPUs (Intel Xeon)."]}}